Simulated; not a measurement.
{"formula": "AgMn3Sn2S8", "space_group": "R3m", "property": "Mössbauer parameters", "of": {"nucleus": "119Sn"}, "method": {"name": "r²SCAN", "program": "dft", "known_error": "In our tests its isomer shifts missed 27 measured ones by 0.12 mm/s on average, and its splittings were typically a quarter off, and too large for tin(II)."}, "notes": ["The parameters are for atoms at rest. Velocities are for the γ ray of 23.87 keV. The splitting has the sign of eQVzz, for the excited level's tabulated quadrupole moment Q of −132 mb (Stone, IAEA, INDC(NDS)-0833, 2021). A site's number counts its element's sites in the structure's order.", "The hyperfine field rests on the calculated magnetic order, leaves out its orbital and dipolar parts, and isn't given as a value. At Sb in Pd₂MnSb it was 15% too large (Phys. Rev. C 13, OSTI 7362589).", "The isomer shift is against CaSnO₃ or SnO₂, from the density at the nucleus by a straight line that is fitted to the measured shifts of 27 sites. How well it ranks similar crystals hasn't been tested.", "Spin–orbit coupling is left out, which can move the gradients at and beside Sn. In our tests it moved some heavy elements' by next to nothing, and Bi's in Bi₂Se₃ by over half.", "The gradients are those of the magnetic state, whose order, uneven filling of the orbitals or slight distortion can give a site a gradient or an asymmetry that the structure's symmetry forbids.", "The remaining notes are on the crystal's structure and ground state.", "Without a U, r²SCAN can turn an insulating sulfide or selenide with moments into a metal, as r²SCAN did GaV₄S₈ in our tests, though most such metals had no gap in HSE06 either.", "r²SCAN can give a metal moments that are too large, or that the real one lacks, and can choose the wrong order."], "caution": "The crystal's structure or ground state is in some doubt; see the notes after the results.", "structure": {"cell": {"a": 7.425, "c": 18.574}, "sites": [["Ag", "3a", 0, 0, 0], ["Mn", "9b", 0.1565, 0.8435, 0.2019], ["Sn", "3a", 0, 0, 0.3594], ["Sn", "3a", 0, 0, 0.7322], ["S", "3a", 0, 0, 0.1306], ["S", "3a", 0, 0, 0.5984], ["S", "9b", 0.1558, 0.8442, 0.4537], ["S", "9b", 0.1764, 0.8236, 0.9465]], "relaxed_in": "r²SCAN", "starting_structure": "a calculated one from the Alexandria database"}, "values": {"sites": {"Sn1": {"isomer_shift_mm_per_s": 1.31, "quadrupole_splitting_mm_per_s": -0.16, "Vzz_1e21_V_per_m2": 1.91, "asymmetry": 0.42, "Vzz_axis": "at 68° to its shortest bond (to S)", "contact_hyperfine_field_T": null}, "Sn2": {"isomer_shift_mm_per_s": 1.89, "quadrupole_splitting_mm_per_s": 0.24, "Vzz_1e21_V_per_m2": -2.77, "asymmetry": 0.48, "Vzz_axis": "along c (towards a neighbouring S)", "contact_hyperfine_field_T": null}}, "mean_isomer_shift_mm_per_s": 1.6}, "ground_state": {"method": "r²SCAN", "program": "dft", "energy_above_hull_meV_per_atom": 64, "magnetic_order": "antiferromagnetic", "kind_of_order_is_decided_in_this_method": false}, "notes_on_the_results": {"notes": ["At Sn1, a coarser mesh of k-points changes the quadrupole splitting by 0.01 mm/s.", "At Sn1 the calculation gives a contact hyperfine field of size 4.7 T.", "At Sn2 the calculation gives a contact hyperfine field of size 3.8 T.", "By Löwdin's projections, Sn1's valence shell holds 1.21 s and 1.96 p electrons, of which the p orbital along the axis of Vzz holds 0.66 electrons, and the two across it 0.65 each on average; Sn2's valence shell holds 1.33 s and 1.84 p electrons, of which the p orbital along the axis of Vzz holds 0.62 electrons, and the two across it 0.61 each on average. These counts move charge from anions to cations, so they compare only between sites with like neighbours, and to about 0.03 electron. In our tests an imbalance of under 0.2 electron followed the gradient poorly. In a few test crystals an s electron was worth about +3.6 mm/s of shift, and a p electron −0.4.", "The remaining notes are on the crystal's structure and ground state.", "The magnetic order is undecided, since the lowest states are too close to rank with confidence.", "In its magnetic order, a distortion strains the crystal by up to 0.5% and shifts atoms by up to 0.03 Å, which is averaged out in the structure that is given."]}, "run_times": {"this_property": ["r²SCAN single point with electric field gradients, 2 runs (28 atoms, spin-polarised): 83 s (96 k-points) and 2.2 min (200 k-points) on 16 vCPUs (AMD EPYC).", "r²SCAN single point (28 atoms, 200 k-points, spin-polarised): 3.4 min on 16 vCPUs (AMD EPYC).", "Together these used 1.9 vCPU-hours."]}}